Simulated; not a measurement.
{"formula": "CaPdO3", "space_group": "Imma", "property": "Bader charges", "method": {"name": "r²SCAN, with Bader's analysis of the density", "program": "our DFT code", "known_error": "In our tests on over 100 crystals, our DFT code's and VASP's mean charges of an element differed by 0.01 e in the median, and by about 0.3 e at most, in perchlorates, where our DFT code's match a calculation with all the electrons."}, "notes": ["A Bader charge is not an oxidation state: in a salt it's usually smaller, and in an alloy it also counts how the atoms share the space.", "Our own script averages the atoms' charges, and gives any maximum of the density on a bond between two like atoms of a non-metal or metalloid to those atoms."], "caution": "The crystal's structure or ground state is in some doubt; see the notes after the results.", "values": {"mean_charges_e": {"Ca": 1.61, "Pd": 1.48, "O": -1.03}, "mean_basin_volumes_Å3": {"Ca": 11.5, "Pd": 10.9, "O": 11.8}}, "structure": {"cell": {"a": 5.409, "b": 7.713, "c": 5.548}, "sites": [["Ca", "4e", 0, 0.25, 0.4841], ["Pd", "4a", 0, 0, 0], ["O", "4e", 0, 0.25, 0.8912], ["O", "8g", 0.25, 0.0665, 0.25]], "relaxed_in": "r²SCAN", "starting_structure": "a calculated one from the Open Quantum Materials Database"}, "ground_state": {"method": "r²SCAN", "program": "our DFT code", "energy_above_hull_meV_per_atom": 86, "magnetic_order": "none"}, "notes_on_the_results": {"notes": ["The remaining notes are on the crystal's structure and ground state.", "The crystal lies 86 meV per atom above another structure of this formula, one built by analogy with a form of CaRhO₃, in space group P2_1/m.", "In r²SCAN, a gap as narrow as this crystal's is often half the real one, or less."]}, "run_times": {"this_property": ["Our DFT code, r²SCAN single point with Bader charges (10 atoms, 7×7×7 k-mesh): 26 s on 4 vCPUs (Intel Xeon)."]}}